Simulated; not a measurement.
{"formula": "Ti2O3", "space_group": "R-3c", "property": "relaxed structure and ground state", "method": {"name": "vdW-DF-cx", "program": "VASP 6.6.1", "in_general": "The crystal is relaxed with density functional theory in VASP, a plane-wave PAW code, using vdW-DF-cx, a nonlocal van der Waals functional, with spin. DFT starts from a learned potential's guess (PET-MAD or PET-OMat) where that lies near the starting structure, and from the starting structure too where the guess goes far. A few collinear magnetic orders are tried wherever a moment survives, and the relaxation keeps the starting symmetry unless such an order lowers it. All this is at 0 K, for perfectly ordered crystals, without zero-point energy, spin–orbit coupling or a Hubbard U. VASP gives the energies, forces and stresses, and our own optimiser moves the atoms and the cell, with the stress corrected for the finite cutoff."}, "structure": {"cell": {"a": 5.059, "c": 13.852}, "sites": [["Ti", "12c", 0, 0, 0.1547], ["O", "18e", 0.3128, 0, 0.25]], "relaxed_in": "vdW-DF-cx", "starting_structure": "a measured one from the Crystallography Open Database", "before_relaxation": {"space_group": "R-3c", "cell": {"a": 5.149, "c": 13.642}, "sites": [["Ti", "12c", 0, 0, 0.155], ["O", "18e", 0.317, 0, 0.25]]}}, "values": {"volume_Å3_per_atom": 10.24, "density_g_per_cm3": 4.66, "formation_energy_eV_per_atom": -3.056, "band_gap_eV": 0.0, "magnetic_order": "none"}, "measured": ["Measured at an unlisted temperature: a = 5.149 Å and c = 13.642 Å (Zeitschrift für Kristallographie 117, 235, 1962; COD 9008082). The relaxed volume is 2.0% smaller. In the measured cell, the relaxed fractional coordinates put every atom within 0.03 Å of its measured place."], "notes_on_the_results": {"notes": ["Relaxed Ti₂O₃: space group R-3c, 10 atoms in the primitive cell, 10.24 Å³ per atom, 4.66 g/cm³", "Neighbours: Ti has 6 O (3 at 2.00 and 3 at 2.06 Å) [TiO₆ octahedron, angles 83 to 98°]. O has 4 Ti (2 at 2.00 and 2 at 2.06 Å). The shortest Ti–Ti distance is 2.64 Å.", "Formation energy: −3.056 eV per atom, from ω-Ti (space group P6/mmm; vdW-DF-cx puts this form 14 meV per atom lower than hcp Ti) and O₂ molecules.", "Magnetism: no moments. No lower state came from starting with parallel or opposed spins.", "Band gap (vdW-DF-cx): none, so it is a metal. The density of states at the Fermi level, averaged over about 0.1 eV, is 0.39 per eV per atom."]}, "run_times": {"this_calculation": ["VASP, vdW-DF-cx single point, 8 runs (10 atoms): from 37 s (5×5×5 k-mesh, light settings) to 96 s (448 k-points) on 16 vCPUs, summing to 7.8 min.", "VASP, vdW-DF-cx single point, 2 runs (20 atoms, 100 k-points, spin-polarised, light settings): 2.8 to 3.5 min each on 32 vCPUs (Intel Xeon).", "The learned potential PET-OMat, finite-difference Hessian to precondition DFT's relaxation, 2 runs (10 atoms): 12 to 16 s each on 4 vCPUs.", "VASP, vdW-DF-cx relaxation, 2 runs (10 atoms): 3.1 min (448 k-points, 3 steps) and 3.4 min (6×6×6 k-mesh, 4 steps) on 16 vCPUs (AMD EPYC).", "VASP, vdW-DF-cx single point with band energies (10 atoms, 448 k-points, bands at 162 k-points): 4.1 min on 16 vCPUs (Intel Xeon).", "Together these used 8.3 vCPU-hours."]}}